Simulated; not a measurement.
{"formula": "Ba2AuP", "space_group": "R3m", "property": "piezoelectric response", "method": {"name": "r²SCAN+rVV10, from the Berry phases and stresses of strained cells, the Born charges and the vibrations at Γ, at 0 K, with the response to a field in r²SCAN", "program": "dft", "known_error": "In our tests of r²SCAN on three crystals like wurtzite, d₃₃ was 2 to 20% from the measured one, and a soft crystal's coefficients, or those whose electrons' and atoms' parts largely cancel, can be much further off."}, "notes": ["The coefficients are the independent ones of one domain, in Voigt's notation, with x along a and y in the plane of a and b. e is for a held strain, and d for a free crystal. Both change sign in the inverted crystal.", "The values leave out spin–orbit coupling."], "caution": "The crystal's structure or ground state is in some doubt; see the notes after the results.", "values": {"largest_longitudinal_e_C_per_m2": 0.18, "largest_longitudinal_d_pC_per_N": 5.9, "largest_shear_d_pC_per_N": 7.0, "size_of_hydrostatic_d_pC_per_N": 0.7, "largest_longitudinal_g_mV_m_per_N": 44.3, "largest_thickness_coupling_k2_percent": 0.5, "largest_shear_thickness_coupling_k2_percent": 0.5, "largest_clamped_film_e31f_C_per_m2": 0.14, "largest_harvesting_figure_GPa": 0.16, "e_C_per_m2": {"e15": -0.03, "e22": -0.03, "e31": 0.07, "e33": -0.18}, "d_pC_per_N": {"d15": -1.1, "d22": -1.1, "d31": 2.6, "d33": -5.9}, "elastic_constants_GPa": {"C11": 47.3, "C12": 22.3, "C13": 19.3, "C33": 47.9, "C44": 17.0, "C14": -3.3}}, "structure": {"cell": {"a": 4.596, "c": 23.549}, "sites": [["Ba", "3a", 0, 0, 0], ["Ba", "3a", 0, 0, 0.1875], ["Au", "3a", 0, 0, 0.4279], ["P", "3a", 0, 0, 0.5932]], "relaxed_in": "r²SCAN+rVV10", "starting_structure": "a calculated one from the Alexandria database"}, "ground_state": {"method": "r²SCAN+rVV10", "program": "dft", "energy_above_hull_meV_per_atom": 102, "magnetic_order": "none"}, "notes_on_the_results": {"notes": ["The longitudinal e is largest in size along c, at −0.18 C/m². Of that, −0.12 comes from the electrons with the atoms held, and −0.06 from the atoms' shifts, to which the vibration at 122 cm⁻¹ (100% Ba, by kinetic energy) gives −0.05.", "A plate's most nearly longitudinal thickness vibration has a coupling k² of up to 0.5%, with the plate's normal along c. Along it, the static permittivity with the cell held is 14.9, and the stiffness against stretching is 48 GPa. A shear thickness vibration's k² is up to 0.5%, with the normal along (x, y, z) = (0.00, −0.62, 0.79). Its motion is along (x, y, z) = (0.00, 0.81, 0.59), with an e of 0.10 C/m² in size and a stiffness at zero field of 13.5 GPa. The static permittivity along that normal is 15.0.", "In a film that its substrate holds in the plane, the transverse coefficient e₃₁,f, which is the charge on its faces for a stretch in the plane, is up to 0.14 C/m² in size, with the film's normal along (x, y, z) = (0.00, 0.14, 0.99). With that normal, e₃₁,f is +0.14 C/m² for a stretch along (x, y, z) = (1.00, 0.00, 0.00), against +0.13 for one across that. Of the +0.14, +0.14 comes from the electrons with the atoms held, and 0.00 from the atoms' shifts. The harvesting figure e₃₁,f²/ε is up to 0.16 GPa, with the normal along (x, y, z) = (0.00, 0.14, 0.99), where the film's relative permittivity is 15.0.", "In size, the largest longitudinal d is 5.9 pC/N, along c. The largest voltage coefficient g of a plate with electrodes on its faces, which is d over the free crystal's permittivity, both along its normal, is 44.3 mV m/N, along c. The largest shear coefficient of any cut is 7.0 pC/N in size, with the field along (x, y, z) = (0.00, −0.63, 0.78), and the shear in a plane that contains the field. The hydrostatic coefficient, which is the polarisation that an equal pressure on all sides gives, is 0.7 pC/N in size. For a field along the polar axis, in whichever sense gives the larger result, the least of the three principal strain coefficients is −2.6 pC/N.", "The remaining notes are on the crystal's structure and ground state.", "Another structure of this formula, one built by analogy with a form of Ba₂AuAs, in space group Fm-3m, lies 69 meV per atom below the crystal.", "At its size, the gap in r²SCAN+rVV10 is typically 20 to 40% too narrow, by our tests, and can be under half the real one."]}, "run_times": {"this_property": ["r²SCAN+rVV10 finite-difference Γ-point phonons with their ground state (4 atoms, 196 k-points): 23 s on 16 vCPUs (Intel Xeon).", "r²SCAN DFPT permittivity and Born charges with their ground state (4 atoms, 196 k-points, further k-points of its own for the field's response): 66 s on 4 vCPUs (Intel Xeon).", "r²SCAN+rVV10 single point with Berry-phase polarisation (4 atoms, 10×10×10 k-mesh): 21 s on 4 vCPUs (Intel Xeon).", "r²SCAN+rVV10 single point with Berry-phase polarisation, 4 runs (4 atoms, 10×10×10 k-mesh): 11 to 37 s each on 16 vCPUs (Intel Xeon), summing to 87 s.", "Together these used 35 vCPU-minutes."]}}